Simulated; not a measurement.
{"formula": "Eu2GaO3F", "space_group": "P4/nmm", "property": "band gap", "method": {"name": "HSE06, without phonons or spin–orbit coupling", "program": "our DFT code", "known_error": "In our tests on three rock-salt chalcogenides of divalent europium, HSE06's gap was 1 to 1.5 eV narrower than the measured one, and we have no test on its other compounds."}, "notes": ["With divalent europium this gap depends on the code: VASP's is usually about 0.3 eV narrower than our DFT code's.", "HSE06 with spin–orbit coupling isn't set up here for magnets.", "The remaining notes are on the crystal's structure and ground state.", "r²SCAN can make the volume of a compound of divalent Eu 5% too small.", "r²SCAN can choose the wrong magnetic order in a metal."], "caution": "The crystal's structure or ground state is in some doubt; see the notes after the results.", "structure": {"origin_choice": 2, "cell": {"a": 3.812, "c": 13.111}, "sites": [["Eu", "2c", 0.25, 0.25, 0.1019], ["Eu", "2c", 0.25, 0.25, 0.3786], ["Ga", "2c", 0.25, 0.25, 0.7729], ["O", "2c", 0.25, 0.25, 0.9172], ["O", "4f", 0.75, 0.25, 0.2544], ["F", "2c", 0.25, 0.25, 0.5691]], "relaxed_in": "r²SCAN", "starting_structure": "a calculated one from the Open Quantum Materials Database"}, "values": {"band_gap_eV": 1.42, "gap_type": "direct", "valence_top_at": "Γ", "conduction_bottom_at": "Γ", "least_direct_gap_eV": 1.42, "band_gap_with_spin_orbit_eV": null}, "ground_state": {"method": "r²SCAN", "program": "our DFT code", "energy_above_hull_meV_per_atom": 92, "band_gap_eV": 0.0, "magnetic_order": "ferromagnetic", "kind_of_order_is_decided_in_this_method": false}, "notes_on_the_results": {"notes": ["Both edges belong to the majority spin.", "The structure was relaxed as a metal's, since r²SCAN leaves it no gap.", "The remaining notes are on the crystal's structure and ground state.", "Going by its formulas, the lowest mixture of competing phases holds more trivalent Eu than the crystal does. r²SCAN binds that ion too weakly, and so puts the crystal too low against that mixture.", "The magnetic order is undecided, since the lowest states are too close to rank with confidence.", "r²SCAN puts europium's filled 4f states too high, which often closes a gap, and then makes its magnetic order unreliable. In that functional the crystal's electrons nearly fill whole bands, so the real one may well be a semiconductor."]}, "run_times": {"this_property": ["Our DFT code, HSE06 single point with band energies (14 atoms, 98 k-points, bands at 8 k-points, spin-polarised): 1.9 min on 16 vCPUs (Intel Xeon)."]}}